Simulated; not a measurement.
{"formula": "Ba2Rh3IrSb4", "space_group": "P-4m2", "property": "magnetic moments under pressure", "method": {"name": "r²SCAN, from cells of slightly less and more volume with the shape and atoms relaxed, at 0 K", "program": "dft", "known_error": "In our tests of r²SCAN on three strongly magnetic metals, the net moment's fall with pressure was within 12% of the measured one in two of them, but three times too small in YFe₂, and in 29 crystals whose d ln m/d ln V was 1 or more, another meta-GGA found no magnetic order in half, and typically differed by a factor of two in the rest."}, "notes": ["The values leave out spin–orbit coupling."], "caution": "Some of these results are doubtful; see the notes after them.", "values": {"log_moment_slope_with_log_volume": 2.26, "hydrostatic_bulk_modulus_GPa": 95.2}, "structure": {"cell": {"a": 4.65, "c": 10.721}, "sites": [["Ba", "2g", 0, 0.5, 0.251], ["Rh", "1a", 0, 0, 0], ["Rh", "2g", 0, 0.5, 0.6197], ["Ir", "1b", 0.5, 0.5, 0], ["Sb", "1c", 0.5, 0.5, 0.5], ["Sb", "1d", 0, 0, 0.5], ["Sb", "2g", 0, 0.5, 0.8746]], "relaxed_in": "r²SCAN", "starting_structure": "a calculated one from the Alexandria database"}, "ground_state": {"method": "r²SCAN", "program": "dft", "energy_above_hull_meV_per_atom": 48, "magnetic_order": "antiferromagnetic", "kind_of_order_is_decided_in_this_method": false}, "notes_on_the_results": {"notes": ["With 2% less and more volume (steps of 0.02 in ln V), and the shape and atoms relaxed, in the same magnetic order, the pressure changes by +2.02 and −1.79 GPa, which is a bulk modulus of 95.2 GPa. Each 1% of volume changes a by 0.34% and c by 0.33%.", "The integral of the spin density's size, which is 0.09 μB per atom, changes by −4.55% when squeezed and by +4.48% when stretched, so d ln m/d ln V is 2.26.", "Its elastic constants didn't settle whether the structure is mechanically stable, and these results are for it with its symmetry kept.", "The remaining notes are on the crystal's structure and ground state.", "The magnetic order is undecided, since the lowest states are too close to rank with confidence. DFT often gives a metal weak moments that the real one lacks, so this one's may not be real.", "Spin–orbit coupling takes the ground state's density of states at the Fermi level from 0.50 to 0.61 per eV per atom.", "The moments vanish in a run with spin–orbit coupling, so the magnetic order that is given may exist only without it."]}, "run_times": {"this_property": ["r²SCAN relaxation in a fixed cell, 5 runs (20 atoms, 256 k-points, spin-polarised): from 2.5 min (4 steps) to 3.6 min (3 steps) on 16 vCPUs (Intel Xeon), summing to 15 min."]}}